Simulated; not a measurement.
{"property": "adsorption energy", "adsorbate": "HfI4", "adsorbate_name": "hafnium tetraiodide", "adsorbate_formula": "HfI4", "surface": "bare W(110)", "series": ["Adsorption of compounds of Hf on bare W(110), changing the ligands", "Adsorption of the compounds MI4 on bare W(110), changing the central atom M", "Adsorption of HfI4 on the close-packed faces of bare metals, changing the metal", "Adsorption of HfI4 on the metals, nitrides and oxides that meet in selective deposition, changing the surface"], "definition": "The energy of the slab with one adsorbate, less those of the relaxed clean slab and the free adsorbate, so that a negative one means binding. It has no zero-point, thermal or spin–orbit term.", "method": "Plane-wave PAW DFT, with a dipole correction and Gaussian smearing of 0.2 eV, extrapolated to none. r²SCAN+rVV10 relaxed the slabs at a cutoff of 570 eV with a Γ-centred 3×3 mesh. rev-vdW-DF2 and vdW-DF2 each relaxed the lowest structure and its references again, with no search of its own (so a looser form may be lower in it) and with the slab scaled to its own lattice, at 510 eV (570 for vdW-DF2). The free adsorbate is in a box, at Γ with 0.01 eV of smearing. The DFT code's cutoffs are the middle of a smooth edge, and its single points have its search for lower electronic states. The slab's runs have no spin.", "slab": "The slab was cut from the bulk crystal, with 4 atomic layers. The lowest 2 are held at the bulk's places. Its cell has 64 W, and one adsorbate on one side, which is 0.88 per nm².", "search": "The learned potential PET-MAD with D3 and another learned potential proposed poses from 208 starts and 48 further moves. DFT took a few steps in 10 trials, and went on to relax 3. The search was for the whole molecule, and didn't look for its reactions, whose products may lie much lower. Starts were put in contact, so a barrier may lie between the gas and a structure here.", "known_errors": "Against 16 measured energies of NH₃ and small organic molecules on Cu, Ag, Au and Pt, r²SCAN+rVV10 failed our check. It missed them by 0.22 eV on average (31% of their mean), always binding too strongly, and changes between like cases by 0.22 eV (42%). The other methods' errors in the energies were 11% in rev-vdW-DF2, 34% in vdW-DF2 and 55% in RPBE (4 cases). None of those adsorbates had Hf. Against the RPA on its own structures, on Cu, Ru, Mo and TiN, r²SCAN+rVV10 bound molecules more strongly by 0.42 eV on average (44%, in 38 cases), and atoms and radicals by 0.45 eV (12%, in 17). rev-vdW-DF2 did so by 21% and 13%. In 70 random cases, two searches that were at least as thorough as this one differed by over 0.05 eV in five (by up to 1.2 eV, or about 50%), and in a sixth only one of them found a minimum with the molecule whole. So a lower structure is missed in a few per cent or more. In 25 cases, 1.3 to 2 times the area moved the energy by 0.02 eV on average (1%), and 0.19 at most. On ten metallic faces two more held layers moved CO's and O's energies by 0.06 eV on average (2%), and by 0.13 at most.", "doubts": ["Some of these results are doubtful; see the notes after them."], "adsorption_energy_eV": {"r²SCAN+rVV10": -5.54, "rev-vdW-DF2": -5.01, "vdW-DF2": null}, "why_null": {"vdW-DF2": "It didn't keep this form in that functional. It is split into HfI2 (bonded to the surface's W) and 2 × I (bonded to the surface's W). Within the adsorbate 2 Hf–I bonds opened."}, "agreement": "The 2 functionals agree on the sign. They span 0.53 eV, or 10% of r²SCAN+rVV10's value.", "in_r²SCAN+rVV10": {"geometry": {"about": "A bond here is a distance within 0.4 Å of the sum of two covalent radii, or 0.3 Å with H.", "binding": "Its Hf is bonded to 4 W of the surface; 2 of its I are each bonded to 3 W of the surface; 2 of its I are each bonded to 1 W of the surface.", "bonds_to_the_surface": {"adsorbate Hf (which had bonds to 4 I) to surface W": {"ang": [2.75, 2.75, 3.08, 3.08], "bond_index_ICOBI": [0.69, 0.69, 0.38, 0.38]}, "adsorbate I (which had bonds to 1 Hf) to surface W": {"ang": [2.89, 2.89, 2.89, 2.89, 2.9, 2.9, 2.94, 2.94], "bond_index_ICOBI": [0.27, 0.27, 0.31, 0.31, 0.34, 0.34, 0.26, 0.26]}}, "height_of_its_lowest_Hf_over_the_outermost_W_ang": 2.22, "its_most_changed_bonds_free_and_adsorbed_ang": {"Hf–I": [[2.661, 3.198], [2.661, 3.197], [2.661, 2.864], [2.661, 2.864]]}, "largest_move_in_the_slab_but_for_H_ang": {"W": 0.09}, "shortest_distance_to_its_periodic_images_ang": 6.48}, "parts_of_the_energy_eV": {"straining_the_slab": 0.23, "straining_the_adsorbate": 3.83, "between_its_periodic_images_without_the_slab": -0.02, "joining_the_two_in_those_shapes": -9.58}, "rVV10's_term_within_the_whole_eV": -1.26, "bader_charges_e": {"net_on_the_adsorbate's_atoms": -0.61, "at_its_closest_bonds_before_and_after": {"adsorbate Hf (which had bonds to 4 I)": [2.0, 1.42], "adsorbate I (which had bonds to 1 Hf)": [-0.5, -0.47], "surface W": [-0.06, -0.11]}}, "dipole_of_the_free_adsorbate_debye": 0.01, "work_function_clean_and_covered_eV": [4.99, 4.0], "d_band_centre_of_the_clean_site_from_the_fermi_level_eV": {"W": 0.0}, "vibrations": {"about": "Harmonic and unscaled. The slab is fixed but for atoms bonded to the adsorbate (unless 6.5 or more times as heavy as their partner), so some modes are partly the slab's. The zero-point change is with all of it fixed. The adsorbed list has only modes with over 12% of their kinetic energy on the adsorbate. Modes against the surface are rough, and those under 100 cm⁻¹ aren't listed.", "free_per_cm": [218, 217, 217, 166], "adsorbed_per_cm": [192, 171, 164, 153, 135, 128, 125, 123, 110, 102], "change_of_zero_point_energy_on_adsorption_eV": 0.01}, "other_relaxed_structures": [{"binding": "Its Hf is bonded to 4 W of the surface; 2 of its I are each bonded to 3 W of the surface; 2 of its I are each bonded to 2 W of the surface.", "closest_bonds": ["adsorbate Hf (which had bonds to 4 I) to surface W, 2.68 Å", "adsorbate Hf (which had bonds to 4 I) to surface W, 2.68 Å"], "energy_from_the_same_zero_eV": -5.33}, {"binding": "It is split into HfI3 (bonded to the surface's W) and I (bonded to the surface's W). Within the adsorbate 1 Hf–I bond opened.", "energy_from_the_same_zero_eV": -5.03}], "structure": {"about": "In Å, from the slab's nearest atom, with z along the outward normal.", "cell_ang": [[10.951, 0.0, 0.0], [-3.65, 10.325, 0.0], [0.0, 0.0, 28.0]], "adsorbate": ["Hf 0.94 1.31 2.23", "I 3.30 -0.15 2.93", "I -0.39 -1.60 2.38", "I -1.43 2.77 2.93", "I 2.26 4.22 2.38"], "nearest_atoms_of_the_slab": ["W 0.00 0.00 0.00", "W 1.87 2.62 0.00", "W 0.97 -2.60 0.04", "W 0.90 5.23 0.04", "W 2.76 0.06 0.09", "W -0.89 2.56 0.09", "W -1.82 -2.56 0.00", "W 3.69 5.18 0.00", "W -3.62 2.61 0.02", "W 5.50 0.01 0.02", "W 4.63 2.59 -0.01", "W -2.76 0.03 -0.01", "W 3.68 -2.55 0.01", "W -1.81 5.17 0.01"]}}, "as_the_other_functionals_relaxed_it": {"rev-vdW-DF2": {"lattice_longer_by_percent": 0.3, "bond_from_its_Hf_to_W_ang": 2.76}}, "orbital_levels_from_the_vacuum_eV": {"about": "An empty level within 1.2 eV of the vacuum is left out.", "r²SCAN+rVV10": {"free_adsorbate": {"highest_filled": -7.1, "lowest_empty": -3.16}}}, "notes_on_the_results": {"doubts": ["It counts as whole, but has 2 Hf–I bonds stretched by over 18%, and so has gone part of the way to a reaction."]}, "runs_below": "They are those on the slab with its adsorbate, and any that ran out of memory. The references' had like inputs, and are left out with their warnings. The first steps were stopped after six on purpose, which the DFT code can call a failure.", "run_times": ["relaxations with a learned potential, and not DFT (69 atoms): 20 s on one shared H100.", "search for poses with the learned potential PET-MAD-S 1.6.0 and D3 (69 atoms): 482 s on 16 vCPUs (AMD EPYC).", "r²SCAN+rVV10 first steps from several poses in the DFT code, 3 runs (69 atoms): 724 to 1,678 s each on 8 vCPUs (AMD EPYC).", "r²SCAN+rVV10 relaxation (69 atoms): 329 s on 8 vCPUs (AMD EPYC).", "r²SCAN+rVV10 forces at displaced structures, for vibrations, in the DFT code (69 atoms): 11,975 s on 8 vCPUs (AMD EPYC).", "run in the DFT code that needed more memory, 2 runs: 329 to 666 s each on 8 vCPUs (AMD EPYC).", "r²SCAN+rVV10 single point (69 atoms): 458 s on 16 vCPUs (AMD EPYC).", "r²SCAN+rVV10 single point, 2 runs (69 atoms): 436 to 437 s each on 8 vCPUs (AMD EPYC).", "rev-vdW-DF2 relaxation (69 atoms): 277 s on 8 vCPUs (AMD EPYC).", "rev-vdW-DF2 single point (69 atoms): 157 s on 8 vCPUs (AMD EPYC).", "vdW-DF2 relaxation (69 atoms): 428 s on 8 vCPUs (AMD EPYC).", "vdW-DF2 single point (69 atoms): 94 s on 16 vCPUs (AMD EPYC)."]}